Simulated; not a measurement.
{"formula": "CdTcF6", "space_group": "R-3", "property": "electric field gradients and quadrupole couplings", "method": {"name": "r²SCAN", "program": "dft", "known_error": "In our tests on 74 crystals, none a known magnet or with a U, 83 quadrupole couplings lay typically 10% from the measured ones, but small ones can be far off, and in four salts with nearly degenerate d orbitals Fe's Mössbauer splittings were mostly 1.6 to 3 times too large."}, "notes": ["The gradients are for atoms at rest. Vzz is the tensor's principal value of largest size. A coupling is the size of eQVzz/h, for the isotope's tabulated quadrupole moment Q (Stone, IAEA, INDC(NDS)-0833, 2021).", "The gradients are those of the magnetic state, whose order, uneven filling of the orbitals or slight distortion can give a site a gradient or an asymmetry that the structure's symmetry forbids. Where it makes a site's atoms differ, the largest is given. An NQR line leaves out the hyperfine field of that order, which would split it.", "The remaining notes are on the crystal's structure and ground state.", "r²SCAN can choose the wrong magnetic order, or give one to a crystal that really has none."], "caution": "The crystal's structure or ground state is in some doubt; see the notes after the results.", "structure": {"cell": {"a": 5.211, "c": 14.716}, "sites": [["Cd", "3a", 0, 0, 0], ["Tc", "3b", 0, 0, 0.5], ["F", "18f", 0.0077, 0.306, 0.5772]], "relaxed_in": "r²SCAN", "starting_structure": "a calculated one from the Alexandria database"}, "values": {"sites": {"Cd": {"Vzz_1e21_V_per_m2": -1.65, "asymmetry": 0.0}, "Tc": {"Vzz_1e21_V_per_m2": -0.95, "asymmetry": 0.0, "Vzz_axis": "along c", "isotope": "99Tc", "quadrupole_coupling_size_MHz": 2.97, "highest_NQR_line_MHz": 0.495}, "F": {"Vzz_1e21_V_per_m2": 12.4, "asymmetry": 0.24}}}, "ground_state": {"method": "r²SCAN", "program": "dft", "energy_above_hull_meV_per_atom": 0, "magnetic_order": "ferromagnetic", "kind_of_order_is_decided_in_this_method": false}, "notes_on_the_results": {"notes": ["By Löwdin's projections, Tc's d orbitals hold 4.74 electrons, and dxy + dx²−y² − (dxz + dyz)/2 − dz² is +0.01, with z along the axis of Vzz. These counts move charge from anions to cations, so they compare only between sites with like neighbours, and to about 0.03 electron. A positive imbalance makes Vzz more positive, but uneven p orbitals, which aren't counted, often outweigh it.", "The remaining notes are on the crystal's structure and ground state.", "The magnetic order is undecided, since the lowest states are too close to rank with confidence.", "The gap depends on the order: in r²SCAN and on the same k-points, another state, with opposed spins and no net moment, has a gap that is 0.12 eV wider.", "Without a U, the gap in r²SCAN of a compound with moments on an open d shell can be several times too narrow."]}, "run_times": {"this_property": ["r²SCAN single point with electric field gradients (8 atoms, 8×8×8 k-mesh, spin-polarised): 13 s on 16 vCPUs (Intel Xeon).", "r²SCAN single point (8 atoms, 8×8×8 k-mesh, spin-polarised): 14 s on 16 vCPUs (Intel Xeon).", "Together these used 7.2 vCPU-minutes."]}}